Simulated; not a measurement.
{"formula": "Cs3As5O9", "space_group": "P31m", "property": "Raman spectrum", "method": {"name": "harmonic modes at Γ, from force constants, Born charges and Raman tensors by perturbation theory in r²SCAN, with Placzek's formula for a powder's areas at 532 nm and 300 K, off resonance", "program": "The DFT code, with our own scripts for the modes, their symmetries and their areas", "known_error": "In our tests on 40 insulators, half of 110 measured Raman lines were met within 1.4%, and nine in ten within 7%; none of those crystals had an imaginary mode at Γ."}, "notes": ["Strongest means of largest area. Widths aren't calculated, and a narrow line may stand taller.", "Only a few kinds of bond are examined in naming a mode's motion, so it may also stretch others.", "Stability away from Γ wasn't calculated.", "The remaining notes are on the crystal's structure and ground state.", "The gap in r²SCAN is typically 20 to 30% too narrow, by our tests."], "caution": "Some of these results are doubtful; see the notes after them.", "values": {"lines_allowed_by_symmetry": 25, "strongest_line_cm-1": null, "strongest_line_percent_of_area": null, "strongest_line_efficiency_1e-9_per_cm_per_sr": null, "total_efficiency_1e-9_per_cm_per_sr": null, "lines": [{"frequency_cm-1": 39, "symmetry": "E", "area_percent_of_strongest": null, "kinetic_energy_and_motion": "As 52%, Cs 28%, O 20%"}, {"frequency_cm-1": 47, "symmetry": "A1", "area_percent_of_strongest": null, "kinetic_energy_and_motion": "Cs 97%"}, {"frequency_cm-1": 54, "symmetry": "E", "area_percent_of_strongest": null, "kinetic_energy_and_motion": "Cs 86%"}, {"frequency_cm-1": 59, "symmetry": "E", "area_percent_of_strongest": null, "kinetic_energy_and_motion": "Cs 93%"}, {"frequency_cm-1": 69, "symmetry": "E", "area_percent_of_strongest": null, "kinetic_energy_and_motion": "As 45%, Cs 41%"}, {"frequency_cm-1": 81, "symmetry": "A1", "area_percent_of_strongest": null, "kinetic_energy_and_motion": "Cs 50%, As 29%, O 21%"}, {"frequency_cm-1": 97, "symmetry": "E", "area_percent_of_strongest": null, "kinetic_energy_and_motion": "As 70%, O 29%"}, {"frequency_cm-1": 99, "symmetry": "A1", "area_percent_of_strongest": null, "kinetic_energy_and_motion": "O 48%, As 44%"}, {"frequency_cm-1": 122, "symmetry": "E", "area_percent_of_strongest": null, "kinetic_energy_and_motion": "O 63%, As 31%"}, {"frequency_cm-1": 141, "symmetry": "E", "area_percent_of_strongest": null, "kinetic_energy_and_motion": "O 55%, As 44%"}, {"frequency_cm-1": 156, "symmetry": "A1", "area_percent_of_strongest": null, "kinetic_energy_and_motion": "As 60%, O 38%"}, {"frequency_cm-1": 194, "symmetry": "A1", "area_percent_of_strongest": null, "kinetic_energy_and_motion": "O 69%, As 31%"}, {"frequency_cm-1": 225, "symmetry": "E", "area_percent_of_strongest": null, "kinetic_energy_and_motion": "O 86%"}, {"frequency_cm-1": 253, "symmetry": "E", "area_percent_of_strongest": null, "kinetic_energy_and_motion": "O 74%, As 26%"}, {"frequency_cm-1": 291, "symmetry": "E", "area_percent_of_strongest": null, "kinetic_energy_and_motion": "O 56%, As 44%"}, {"frequency_cm-1": 339, "symmetry": "A1", "area_percent_of_strongest": null, "kinetic_energy_and_motion": "O 54%, As 46%"}, {"frequency_cm-1": 346, "symmetry": "E", "area_percent_of_strongest": null, "kinetic_energy_and_motion": "O 62%, As 38%"}, {"frequency_cm-1": 457, "symmetry": "E", "area_percent_of_strongest": null, "kinetic_energy_and_motion": "O 82%, As 18%; stretches As–O"}, {"frequency_cm-1": 473, "symmetry": "E", "area_percent_of_strongest": null, "kinetic_energy_and_motion": "O 78%, As 22%; stretches As–O"}, {"frequency_cm-1": 556, "symmetry": "E", "area_percent_of_strongest": null, "kinetic_energy_and_motion": "O 85%; stretches As–O"}, {"frequency_cm-1": 562, "symmetry": "A1", "area_percent_of_strongest": null, "kinetic_energy_and_motion": "O 78%, As 22%; stretches As–O"}, {"frequency_cm-1": 655, "symmetry": "E", "area_percent_of_strongest": null, "kinetic_energy_and_motion": "O 88%; stretches As–O"}, {"frequency_cm-1": 757, "symmetry": "A1", "area_percent_of_strongest": null, "kinetic_energy_and_motion": "O 90%; stretches As–O"}, {"frequency_cm-1": 838, "symmetry": "E", "area_percent_of_strongest": null, "kinetic_energy_and_motion": "O 84%, As 16%; stretches As–O"}, {"frequency_cm-1": 852, "symmetry": "A1", "area_percent_of_strongest": null, "kinetic_energy_and_motion": "O 84%, As 16%; stretches As–O"}], "optical_modes_by_where_symmetry_allows_them": {"Raman and infrared": "9A1 + 16E", "neither Raman nor infrared": "7A2"}, "mean_electronic_permittivity": 2.9}, "structure": {"cell": {"a": 8.586, "c": 6.039}, "sites": [["Cs", "3c", 0.3703, 0, 0], ["As", "2b", "1/3", "2/3", 0.473], ["As", "3c", 0.7385, 0, 0.5046], ["O", "3c", 0.6822, 0, 0.2386], ["O", "6d", 0.1839, 0.7123, 0.629]], "relaxed_in": "r²SCAN", "starting_structure": "a measured one from the Crystallography Open Database"}, "ground_state": {"method": "r²SCAN", "program": "dft", "energy_above_hull_meV_per_atom": 0, "magnetic_order": "none"}, "notes_on_the_results": {"notes": ["Its lines under 50 cm⁻¹ aren't counted among the strongest, in the shares or in the efficiencies. They lie close to the laser's own line, and their areas go nearly as the inverse square of an unsure frequency. As calculated, and in percent of the strongest line above 50 cm⁻¹, those areas are 14 at 39 and 7 at 47 cm⁻¹.", "By the unsettled areas, the line of largest area above 50 cm⁻¹, at 81 cm⁻¹ and of symmetry A1, has an efficiency of 62.7 × 10⁻⁹ per cm and steradian, and 13% of the area of all the transverse lines above 50 cm⁻¹. Together, they have 499 × 10⁻⁹ per cm and steradian.", "The line at 757 cm⁻¹ is 100% as strong as the strongest, so a small error could make them change places.", "No strongest line or area counts as a value, since the structure is unstable as calculated.", "In the vibration at 81 cm⁻¹, with the largest move of an atom taken as 0.1 Å, the first-order changes of length include −0.09 to +0.14 Å for Cs–O (3.04 to 3.39 Å long, and changing most at 3.39) and −0.11 to +0.12 Å for Cs–As (3.94 to 4.39 Å long, and changing most at 4.35).", "For the three strongest lines above 50 cm⁻¹ by the unsettled areas, the sites with at least 15% of the kinetic energy are: Cs (50%) and As2 (17%) in the A1 line at 81 cm⁻¹; O2 (77%) in the A1 line at 757 cm⁻¹; As2 (46%), As1 (23%) and O2 (16%) in the E line at 97 cm⁻¹. An element's sites are numbered in the structure's order.", "An imaginary frequency means that in r²SCAN the crystal would distort along that vibration. Moving the atoms along the vibration at 34i cm⁻¹ would lower the space group to P3.", "Polar modes are given at their transverse frequencies, with only the Raman area that is scattered within about 15 cm⁻¹ of those. Their longitudinal and oblique waves scatter at other frequencies, up to 875 cm⁻¹, and are left out of the lines, the total and the shares.", "An imaginary mode, A2 at 34i cm⁻¹, isn't Raman-active, and so isn't among the lines."]}, "run_times": {"this_property": ["r²SCAN DFPT Γ-point phonons, permittivity and Born charges with their ground state (17 atoms, 36 k-points, further k-points of its own for the field's response): 51 s on 16 vCPUs (AMD EPYC).", "r²SCAN DFPT Raman tensors and χ⁽²⁾ with their ground state (17 atoms, 12 k-points, 36-point k-mesh for the density and further k-points of its own for the field's response): 3.0 min on 16 vCPUs (Intel Xeon).", "Together these used 61 vCPU-minutes."]}}